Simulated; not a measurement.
{"property": "how strain changes a point defect's energies", "host": "B2 NiAl", "formula": "NiAl", "defect": "Pt on a site of Ni", "symbol": "Pt_Ni", "method": "Plane-wave PAW DFT, in a supercell of 128 sites with 6×6×6 k-points, Methfessel–Paxton smearing of 0.2 eV and the defect's own symmetry, at 0 K and without vibrations, dispersion or spin–orbit coupling. It started on that site and was rattled and relaxed, and no other site was searched. PBEsol relaxed the atoms to 0.005 eV/Å without strain, and to 0.01 at each strain of the series. r²SCAN and RPBE each moved the atoms again, without strain. Each method has its own lattice and elastic constants, and its cutoff's middle is 390 eV in PBEsol, 570 eV in r²SCAN and 390 eV in RPBE. Each relaxed cell was searched for lower electronic states of that symmetry. A strained one starts from the unstrained structure and magnetic order, so another form may come lower under strain. Dipoles come from the stress less the perfect supercell's, averaged over the defect's own symmetry.", "known_error": "On about 4×4×4 k-points the main method (PBEsol, or RPBE in Fe, Co and Ni) missed 63 measured volumes of solutes and vacancies in elemental metals by just over 25% of their mean size on average, with every clear sign right, which narrowly fails a mark that was set beforehand. It was worst in iron and for both vacancies that were checked, whose contractions came out about twice the measured ones. No compound was checked. The series' departures from straight lines depend on the k-mesh, and are unsure.", "definitions": "Strain and stress are positive in tension. The conventional cell's a lies along x and its b in the plane of x and y, and tensors are listed as xx, yy, zz, yz, xz and xy. The elastic dipole is minus the formation energy's slope in the strain, with the atoms' chemical potentials fixed. The relaxation volume is that energy's slope in the pressure, where 1 Å³ is 6.24 meV/GPa. It's the crystal's change of volume at a fixed number of sites. An atom's listed neighbours are only its nearest, and may leave out bonds that are over about a tenth longer. Under biaxial strain the crystal is a film on the named plane with a free face, and under uniaxial stress a bar along the named direction with free sides, both by linear elasticity.", "notes": [], "host_crystal": {"space_group": "Pm-3m", "a_b_c_Å": {"PBEsol": [2.862, 2.862, 2.862], "r²SCAN": [2.864, 2.864, 2.864], "RPBE": [2.916, 2.916, 2.916]}, "volume_per_atom_Å3": {"PBEsol": 11.72, "r²SCAN": 11.74, "RPBE": 12.4}, "bulk_modulus_GPa": {"PBEsol": 173, "r²SCAN": 176, "RPBE": 149}, "elastic_constants_in_PBEsol_GPa": {"C11": 225, "C12": 147, "C44": 128}}, "structure_in_PBEsol": {"point_group_within_0.04_Å": "m-3m", "in_words": "One Pt has 8 Al at 2.56 Å and 6 Ni at 2.85 Å, and lies on a site of Ni, which in the perfect crystal has 8 neighbours at a mean 2.48 Å.", "nearest_atoms_Å": ["Pt 0.00 0.00 0.00", "Al 1.48 1.48 1.48", "Al -1.48 1.48 1.48", "Al 1.48 1.48 -1.48", "Al -1.48 1.48 -1.48", "Al -1.48 -1.48 1.48", "Al 1.48 -1.48 1.48", "Al -1.48 -1.48 -1.48", "Al 1.48 -1.48 -1.48", "Ni 0.00 0.00 2.85", "Ni 2.85 0.00 0.00", "Ni -2.85 0.00 0.00", "Ni 0.00 0.00 -2.85", "Ni 0.00 2.85 0.00", "Ni 0.00 -2.85 0.00"]}, "Bader_charges_and_volumes_in_PBEsol": "Pt -2.80 e and 24.4 Å³; the perfect host's Al +1.74 e and 6.2 Å³; the perfect host's Ni -1.74 e and 17.2 Å³", "elastic_dipole_eV": {"PBEsol": [6.2, 6.2, 6.2, 0.0, 0.0, 0.0], "r²SCAN": [6.5, 6.5, 6.5, 0.0, 0.0, 0.0], "RPBE": [5.4, 5.4, 5.4, 0.0, 0.0, 0.0]}, "relaxation_volume_Å3": {"PBEsol": 5.7, "r²SCAN": 5.9, "RPBE": 5.7}, "slopes_of_the_formation_energy": {"meV_per_%_of_biaxial_strain": {"(0 0 1)": {"PBEsol": -43, "r²SCAN": -47, "RPBE": -37}}, "meV_per_%_of_strain_under_uniaxial_stress": {"[1 0 0]": {"PBEsol": -13, "r²SCAN": -14, "RPBE": -11}}}, "agreement_of_the_methods": "Each of the defect's volumes and slopes has 3 methods. Of the 3 that aren't close to zero, they agree on every sign, and their range is a median 21% of the largest size.", "series_in_PBEsol": {"hydrostatic_pressure": {"volume_change_%": [-1.5, 0.0, 1.5], "pressure_GPa": [2.68, 0.0, -2.5], "defect": {"change_in_formation_energy_meV": [96, 0, -90], "mean_distance_from_Pt_to_its_8_nearest_Al_Å": [2.543, 2.556, 2.569]}}, "biaxial_strain_on_(0 0 1)": {"strain_%": [-2.0, -1.0, 0.0, 1.0, 2.0], "stress_GPa": [-3.42, -1.75, 0.0, 1.86, 3.87], "volume_change_per_unit_strain": 0.69, "defect": {"change_in_formation_energy_meV": [93, 45, 0, -41, -78], "mean_distance_from_Pt_to_its_8_nearest_Al_Å": [2.545, 2.551, 2.556, 2.561, 2.567]}}, "uniaxial_stress_along_[1 0 0]": {"strain_%": [-1.0, 0.0, 1.0], "stress_GPa": [-1.16, 0.0, 1.02], "volume_change_per_unit_strain": 0.21, "defect": {"change_in_formation_energy_meV": [14, 0, -12], "mean_distance_from_Pt_to_its_8_nearest_Al_Å": [2.554, 2.556, 2.558]}}}, "run_times": ["PBEsol relaxation, in the DFT code (128 atoms): 45 s on 32 vCPUs (Intel Xeon).", "PBEsol relaxation and search for lower states of the perfect supercell, in the DFT code (128 atoms): 56 s on 32 vCPUs (AMD EPYC).", "PBEsol relaxation and search for lower states, in the DFT code (128 atoms): 75 s on 32 vCPUs (AMD EPYC).", "PBEsol relaxations and searches for lower states under strain of the perfect supercell, in the DFT code, 3 runs (128 atoms): 116 to 393 s each on 32 vCPUs (AMD EPYC).", "PBEsol relaxations and searches for lower states under strain, in the DFT code, 3 runs (128 atoms): 296 to 550 s each on 32 vCPUs (Intel Xeon).", "r²SCAN relaxation and search for lower states of the perfect supercell, in the DFT code (128 atoms): 123 s on 32 vCPUs (AMD EPYC).", "r²SCAN relaxation and search for lower states, in the DFT code (128 atoms): 1,030 s on 32 vCPUs (Intel Xeon).", "RPBE relaxation and search for lower states of the perfect supercell, in the DFT code (128 atoms): 76 s on 32 vCPUs (AMD EPYC).", "RPBE relaxation and search for lower states, in the DFT code (128 atoms): 76 s on 32 vCPUs (AMD EPYC)."]}